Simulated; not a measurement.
{"formula": "Ba2Sr6RhIr", "space_group": "Fm-3m", "property": "orbital make-up of the electronic states", "method": {"name": "r²SCAN, with Löwdin's projections of the states", "program": "our DFT code", "known_error": "In our tests on 61 crystals, our DFT code and VASP agreed within 0.05 eV on a centre and 1 point on a share nine times in ten, but another choice of orbitals often changes a share by 10 to 60% of itself, and typically moves a centre by 0.1 eV, or by 0.3 for an early metal's d and 0.7 for a metal's p."}, "notes": ["Our DFT code projects the states on free atoms' orbitals, made orthogonal by Löwdin's method, and our own script averages over energy, so counts and shares are approximate.", "The values leave out spin–orbit coupling.", "The remaining notes are on the crystal's structure and ground state.", "r²SCAN can give a metal moments that are too large, or that the real one lacks, and can choose the wrong order."], "caution": "Some of these results are doubtful; see the notes after them.", "structure": {"cell": {"a": 12.07}, "sites": [["Ba", "8c", 0.25, 0.25, 0.25], ["Sr", "24e", 0.2513, 0, 0], ["Rh", "4a", 0, 0, 0], ["Ir", "4b", 0.5, 0.5, 0.5]], "relaxed_in": "r²SCAN", "starting_structure": "a calculated one from the Alexandria database"}, "values": {"filled_shells": null, "shares_at_the_fermi_level_percent": null}, "ground_state": {"method": "r²SCAN", "program": "our DFT code", "energy_above_hull_meV_per_atom": 75, "magnetic_order": "ferromagnetic", "kind_of_order_is_decided_in_this_method": false}, "notes_on_the_results": {"notes": ["A run for this analysis departs from the ground state's: a moment differs by 0.59 μB. So one of the two isn't converged, or they are in different states. For that reason its figures, which follow, don't count as the crystal's values. Filled states per atom, of the shells that this analysis covers, with their centre, and in brackets their mean energies around the 10% and the 90% mark: Ba 5p, 6.0 electrons at −14.90 eV (−14.92 to −14.88); Rh 4d, 9.1 electrons at −1.43 eV (−1.64 to −1.02); Ir 5d, 8.9 electrons at −1.48 eV (−1.67 to −0.95). Energies are from the Fermi level, and states are counted down to −12 eV, or −17 for Ba 5p. A shell may have gaps between its marks, and a little weight in a distant band can pull either one far out.", "A run for this analysis departs from the ground state's: a moment differs by 0.59 μB. So one of the two isn't converged, or they are in different states. For that reason its figures, which follow, don't count as the crystal's values. States at the Fermi level, per eV and per atom of each element: Ba 5d 0.729, Sr 4d 0.395, Rh 4d 0.123 and Ir 5d 0.115. So the states there are 28% Ba 5d, 46% Sr 4d, 2% Rh 4d, 2% Ir 5d and 22% in other orbitals. The d shells of Ba and Sr are wide enough to take in part of their neighbours' states, so their shares can be too high. All the states, of both spins, per eV and atom: 0.519 at the Fermi level. Below it they average 0.936 over 0.3 eV and 1.264 over 1.5 eV, and above it 0.797 and 1.082. Averaged over about 0.1 eV, the curve that gives those means has 0.990 at its own Fermi level, so the figures at the Fermi level depend much on how the states are smeared and sampled. Within 1.5 eV of the Fermi level, and averaged over about 0.1 eV, that density is highest (4.80) at the lower end of that range. It is lowest (0.48) at −0.65 eV.", "The remaining notes are on the crystal's structure and ground state.", "The magnetic order is undecided, since the lowest states are too close to rank with confidence."]}, "run_times": {"this_property": ["Our DFT code, r²SCAN single point with density of states, 8 runs (10 atoms, 10×10×10 k-mesh for the density of states, spin-polarised): from 60 s (5×5×5 k-mesh) to 2.1 min (8×8×8 k-mesh) on 16 vCPUs (Intel Xeon), summing to 11 min.", "Of these, the runs added for the analysis of the shells (methods run: r²SCAN) used 94 vCPU-minutes.", "Of these, the runs added for the analysis of the Fermi level (methods run: r²SCAN) used 88 vCPU-minutes.", "A calculation may also rest on runs that weren't added for it."]}}